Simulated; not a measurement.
{"formula": "Zr2PSe2", "space_group": "R-3m", "property": "surface energy and work function", "of": {"face": "(0 0 0 1)", "termination": "Se, with Zr at 1.61 Å beneath it as cut"}, "method": {"name": "r²SCAN+rVV10 on a slab", "program": "dft", "known_error": "In our r²SCAN tests, work functions were 0.2 eV too low on average and up to 0.7 (37 faces of 16 crystals), and five elements' mean surface energies within 21% of measurement; compounds' are untested."}, "notes": ["The surface stress is rough: in our test on one face of a metal, it went from 0.8 to 1.9 N/m with the mesh and the thickness.", "Layers, chains or molecules can stay where the learned potential left them, with forces under the limit, so the outer atoms' moves are unsure.", "The cut breaks no bond between nearest neighbours.", "The slab is bare and stoichiometric. A learned potential (PET-OMat) chose its cut and starting positions, from which r²SCAN+rVV10 relaxed it. A reconstruction may have been missed, and no other thickness was tried."], "structure": {"cell": {"a": 3.736, "c": 27.797}, "sites": [["Zr", "6c", 0, 0, 0.3882], ["P", "3a", 0, 0, 0], ["Se", "6c", 0, 0, 0.2206]], "relaxed_in": "r²SCAN+rVV10", "starting_structure": "a calculated one, made by putting other elements into a structure from the Materials Project or the Crystallography Open Database and relaxing it with the learned potential PET-OMat", "slab": {"atoms": 10, "thickness_A": 18.5, "surface_cell": {"a": 3.74, "b": 3.74, "gamma": 120.0}}}, "values": {"surface_energy_J_per_m2": 0.19, "cleavage_energy_meV_per_A2": 23.2, "work_function_eV": 5.46, "tensile_surface_stress_averaged_over_directions_N_per_m": 0.0, "outer_atoms_move_out_from_slab_middle_A": {"Se": 0.01}}, "ground_state": {"method": "r²SCAN+rVV10", "program": "dft", "energy_above_hull_meV_per_atom": 5, "magnetic_order": "none"}, "run_times": {"this_property": ["The learned potential PET-OMat, first guess at the structure, which DFT may not use (5 atoms): 11 s on 4 vCPUs (AMD EPYC).", "The learned potential PET-OMat, screening and relaxations of candidate slabs (at most 112 atoms, 13 faces): 1.9 min on 16 vCPUs (AMD EPYC).", "r²SCAN+rVV10 relaxation in a fixed cell (10 atoms, 100 k-points, cell with vacuum, 4 steps): 19 s on 4 vCPUs (Intel Xeon 6975P-C).", "r²SCAN+rVV10 single point, 2 runs: 31 s (10 atoms, 225 k-points, cell with vacuum) and 2.1 min (5 atoms, 1,575 k-points) on 4 vCPUs.", "Together these used 43 vCPU-minutes."]}}